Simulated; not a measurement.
{"formula": "Co6NiPt12", "space_group": "R-3", "property": "relaxed structure and formation energy", "method": {"name": "r²SCAN", "program": "dft", "known_error": "On magnetic metals in our tests, it missed measured formation enthalpies by 0.08 eV per atom and volumes by 2% on average. Its competing phases and elements may have used any of our builds. Put on one zero, their energies agreed within 0.13 meV per atom in nine of ten, but about one magnetic run in fifty ended in another state."}, "notes": ["A learned potential took the relaxation's first steps, and DFT finished it. No distortion of lower symmetry was looked for, except any that an order of spins or orbitals brings, so the crystal may be unstable against one.", "The values with spin–orbit coupling rest on a further run, with no atom moved and the spins started along c. All the others leave it out.", "The hull is built from a list of measured and predicted phases of these elements, in the same method. Most of those were relaxed by a learned potential and then loosely by DFT, which in a few left the potential's cell as it was.", "In our tests the cohesive energies of 22 transition metals missed by 0.4 eV per atom on average, and a compound carries its elements' errors in proportion.", "The states at the Fermi level are averaged over about 0.1 eV.", "A label such as Pt1 counts that element's sites, in the structure's order.", "The formation energy is relative to ferromagnetic fcc Co (lower in r²SCAN than its usual form), ferromagnetic fcc Ni and fcc Pt.", "Our list of phases has no other structure of this formula, so none was compared.", "r²SCAN puts the magnetic metals Cr, Fe and Co too low in energy beside many of their compounds, so one that has been made can seem unstable, most of all where that element is among its competing phases. In our tests, the formation energies of CoSb, Co₂P, Zr₂Co, HfCo₂, FeGe, FeSi and Cr₃Si lay about 0.1 to 0.2 eV per atom above measured ones, but those of Pt's alloys with Cr or Fe (CrPt₃, FePt, FePt₃ and Fe₃Pt) lay about as far below.", "r²SCAN can give a metal moments that are too large, or that the real one lacks, and can choose the wrong order."], "values": {"formation_energy_eV_per_atom": -0.101, "energy_above_hull_meV_per_atom": 49, "cohesive_energy_eV_per_atom": 5.43, "band_gap_eV": 0.0, "states_at_fermi_level_per_eV_per_atom": 0.95, "unenhanced_sommerfeld_coefficient_mJ_per_K2_per_mol_of_atoms": 2.23, "density_g_per_cm3": 17.28, "volume_Å3_per_atom": 13.92, "magnetic_order": "ferromagnetic", "kind_of_order_is_decided_in_this_method": true, "net_moment_μB_per_formula_unit": 17.54, "formation_energy_with_spin_orbit_eV_per_atom": -0.091, "band_gap_with_spin_orbit_eV": 0.0, "states_at_fermi_level_with_spin_orbit_per_eV_per_atom": 0.94, "dimensions_of_bonding": 3, "is_polar": false, "nearest_neighbours_Å": {"Co–Pt": 2.62, "Ni–Pt": 2.72}, "neighbours": {"Co": "9 Pt at 2.62 to 2.78 Å and 3 Co (2 at 2.66 and 1 at 2.72 Å) [cuboctahedron]", "Ni": "12 Pt (6 at 2.72 and 6 at 2.73 Å) [cuboctahedron]", "Pt1": "4 Co (1 at 2.62, 2 at 2.69 and 1 at 2.78 Å), 7 Pt (2 at 2.67, 2 at 2.70 and 3 at 2.76 Å) and 1 Ni at 2.73 Å [cuboctahedron]", "Pt2": "5 Co (3 at 2.66, 1 at 2.68 and 1 at 2.74 Å), 6 Pt at 2.67 to 2.76 Å and 1 Ni at 2.72 Å [cuboctahedron]"}, "shortest_distances_of_other_pairs_Å": {"Co–Ni": 3.85}, "lowest_mixture_of_other_formulas": [{"formula": "CoPt2", "space_group": "I4/mmm", "share_of_atoms": 0.789, "formation_energy_eV_per_atom": -0.152, "structure_is_from": "Alexandria"}, {"formula": "Co2Ni3Pt5", "space_group": "C2/m", "share_of_atoms": 0.15, "formation_energy_eV_per_atom": -0.14, "structure_is_from": "Alexandria"}, {"formula": "Co3NiPt4", "space_group": "I4/mmm", "share_of_atoms": 0.06, "formation_energy_eV_per_atom": -0.14, "structure_is_from": "Alexandria"}], "energy_above_that_mixture_meV_per_atom": 49}, "structure": {"cell": {"a": 11.77, "c": 6.614}, "sites": [["Co", "18f", 0.0344, 0.284, 0.3333], ["Ni", "3a", 0, 0, 0], ["Pt", "18f", 0.0133, 0.1415, 0.6644], ["Pt", "18f", 0.0676, 0.5591, 0.6713]], "relaxed_in": "r²SCAN", "before_relaxation": {"source": "a calculated one from the Alexandria database", "space_group": "R-3", "cell": {"a": 11.841, "c": 6.665}, "sites": [["Co", "18f", 0.0359, 0.2841, 0.3336], ["Ni", "3a", 0, 0, 0], ["Pt", "18f", 0.0134, 0.1414, 0.6655], ["Pt", "18f", 0.0673, 0.5606, 0.6708]]}}, "run_times": {"relaxation_and_ground_state": ["The learned potential PET-OMat, first guess at the structure, which DFT may not use (19 atoms): 11 s on 4 vCPUs (AMD EPYC).", "r²SCAN single point (19 atoms, 32 k-points, spin-polarised): 40 s on 4 vCPUs (Intel Xeon).", "r²SCAN single point, 16 runs: from 10 s (19 atoms, 200 k-points, light settings) to 13 min (76 atoms, 96 k-points, spin-polarised) on 16 vCPUs, summing to 50 min.", "r²SCAN relaxation, 3 runs (spin-polarised): from 85 s (19 atoms, 175 k-points, 5 steps) to 22 min (76 atoms, 48 k-points, 5 steps) on 16 vCPUs (Intel Xeon), summing to 28 min.", "r²SCAN single point with band energies (19 atoms, 392 k-points, bands at 154 k-points, spin-polarised): 3.2 min on 16 vCPUs (Intel Xeon).", "r²SCAN single point with density of states (19 atoms, 80 k-points, 640-point k-mesh for the density of states, spin-polarised): 47 s on 16 vCPUs (Intel Xeon).", "r²SCAN+SOC single point with density of states (19 atoms, 80 k-points, 640-point k-mesh for the density of states): 3.0 min on 16 vCPUs (Intel Xeon).", "Together these used 23 vCPU-hours."]}}